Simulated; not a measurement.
{"film": "amorphous In–Ga–Zn oxide (In:Ga:Zn = 4:1:1)", "defect": "an oxygen vacancy", "method": "Plane-wave PAW DFT in VASP 6.6.1, with the potentials In_d, Ga_d_GW, Zn, O and H, at 450 eV, in a periodic amorphous cell of about 72 metal atoms, made self-consistent at the one k-point (¼, ¼, ¼). Each run begins with a rough one in PBEsol, which in a charged cell gives a BRMIX warning, as it starts from neutral atoms. Every run is a single point at a structure that r²SCAN relaxed in our DFT code, in a cell that a learned potential had quenched. A defect's structure is a minimum from a search about one site. It needn't be the lowest there, nor its charge the stable one. The cell has one defect for about 100 O, and a uniform background cancels any charge. Its O are matched to the perfect film's by the least movement, which also names any vacant site, and a distance from the defect is from the nearest of that site and its H. r²SCAN and LAK are meta-GGAs, and HSE06 is a screened hybrid. A quadrupole coupling, as NMR sees it, is C_Q = eQV_zz/h, where V_zz is the largest principal value in size of the electric field gradient at the nucleus, with the atoms at rest and no spin. η is that tensor's asymmetry, from 0 to 1, and near 1 the sign of C_Q means little. Q is 2.85783 for ²H, −25.58 for ¹⁷O, 772 for ¹¹⁵In, 107 for ⁷¹Ga and 122 for ⁶⁷Zn, in mb (Pyykkö, Mol. Phys. 116, 1328, 2018), the last good to 8%. The cores are frozen, so their polarisation is left out. The atoms described are any H, any hydroxyl's O, the nearest metal to any H on metal and, where electrons are trapped, the nearby metal or pair of metals whose spheres gain most s electrons in r²SCAN. Beside an H, those must also match the metals that hold the electrons in our DFT code. If that leaves no O or no metal, the most changed one is added, which is that within 4 Å whose 1s level the defect moves most, up or down. In, Ga and Zn count as bonded to O within 2.65, 2.35 and 2.5 Å, and to H within 2.45, 2.2 and 2.25, and H to O within 1.3.", "film's_making": "The film is modelled by 7 cubic, periodic and stoichiometric cells of 174 atoms, with no surface and no hydrogen of their own. A learned potential cooled each from a melt, at 10 K/ps from 1,900 to 700 K, at no pressure. 1 more of this film's cells was dropped for beginning to crystallise. r²SCAN relaxed the cells to zero pressure, though a cube keeps a shear stress of about 1 GPa, and aged them: it put a vacancy (neutral, and +2) or a proton at each O, or a hydride beside each metal atom, relaxed, undid that and relaxed again, and kept any form that was over 0.04 eV lower with no O–O or metal–metal bond. A wider search can still find lower ones. A sputtered or ALD film isn't made so, and its structure may differ.", "known_errors": "Against PySCF's r²SCAN with all electrons in 11 small molecules, the gradients at In, Ga and Zn were on average 10 to 12% too small with the usual potentials, and 2 to 4% with semicore ones, which free the next s and p shells. With either they were about 4% too small at O, and 3% too large at H. In four cells of amorphous InGaZnO₄, semicore potentials raised In's by 10%, Ga's by 9% and Zn's by 4%. No value here is corrected for that. In five defects' cells with the usual potentials, a cutoff of 600 eV or four k-points moved an element's in r²SCAN by under 1% on average. No larger cell was tried, and no second code has repeated a film.", "lab_check": "Against seven measured couplings of Zn, Ga and O in crystalline oxides and hydroxides, r²SCAN's median miss was 20%, which misses our bar of 15%, LAK's 20% and HSE06's 18%. r²SCAN's were 20 to 26% too small at three Ga, 43% at the one Zn, and up to 17% too large at three O. With semicore potentials, which we tried afterwards, its median miss was 18%. We found none at In or H, or in a film.", "series": "Quadrupole couplings: oxygen vacancies in amorphous In–Ga–Zn oxide (In:Ga:Zn = 4:1:1)", "cell": {"name": "cell 4, site 160", "atoms_with_no_defect": "In48 Ga12 Zn12 O102", "side_Å": 13.05, "film's_density_g/cm³": 6.37}, "charge": "0", "metals_about_the_vacant_site_in_the_perfect_film": "In3Ga", "atoms_within_4_Å_of_the_defect_or_described_below,_by_their_numbers_in_this_cell,_xyz_in_Å": "the vacant site: 0.00 0.00 0.00; Ga 57: -0.47 -0.52 1.31; In 6: -0.06 -0.94 -1.53; In 41: -1.44 1.68 -0.50; O 152: -2.02 0.54 1.27; O 114: 2.63 0.14 -0.04; O 135: 0.58 0.41 2.63; O 101: 0.32 2.73 0.42; O 161: -0.82 1.04 -2.45; In 26: 1.94 1.57 1.33; O 90: -0.51 -2.28 1.77; O 150: 1.79 -1.18 -2.50; O 140: -0.50 -3.09 -1.25; O 109: -3.16 0.29 -1.22; O 123: 2.00 -3.06 0.09; In 34: 3.17 -1.77 -1.00", "about_this_form": ["In r²SCAN this form's highest filled level lies 0.3 to 0.7 eV under the conduction edge. "], "nuclei": [{"nucleus": "¹⁷O of atom 140", "is": "the most changed O within 4 Å", "neighbours_(and_how_many_O_each_metal_has)": "Ga at 1.82 Å (4 O), Zn at 1.85 Å (4 O), In at 2.22 Å (4 O)", "from_the_defect_Å": 3.37, "in_the_perfect_film": "Ga at 1.84 Å (4 O), Zn at 1.87 Å (4 O), In at 2.15 Å (5 O)", "moved_from_there_Å": 0.13, "in_the_perfect_film_in_r²SCAN": {"C_Q_MHz": 6.25, "η": 0.47}, "C_Q_MHz": {"r²SCAN": 5.78, "LAK": 5.47, "HSE06": 5.94}, "η": {"r²SCAN": 0.29, "LAK": 0.29, "HSE06": 0.3}}, {"nucleus": "¹¹⁵In of atom 6", "is": "a metal with a share of the trapped electrons", "neighbours": "O at 2.10, 2.22, 2.28 and 2.31 Å; nearest metal Ga at 2.90 Å", "from_the_defect_Å": 1.8, "in_the_perfect_film": "O at 2.05, 2.08, 2.15, 2.17 and 2.19 Å; nearest metal In at 3.20 Å", "moved_from_there_Å": 0.31, "s_electrons_gained_in_r²SCAN": 0.12, "in_the_perfect_film_in_r²SCAN": {"C_Q_MHz": -190, "η": 0.46}, "C_Q_MHz": {"r²SCAN": -290, "LAK": -302, "HSE06": -309}, "η": {"r²SCAN": 0.59, "LAK": 0.54, "HSE06": 0.57}}, {"nucleus": "⁷¹Ga of atom 57", "is": "a metal with a share of the trapped electrons", "neighbours": "O at 1.81, 1.87 and 1.93 Å; nearest metal In at 2.90 Å", "from_the_defect_Å": 1.49, "in_the_perfect_film": "O at 1.80, 1.84, 1.86 and 1.90 Å; nearest metal In at 3.08 Å", "moved_from_there_Å": 0.39, "s_electrons_gained_in_r²SCAN": 0.05, "in_the_perfect_film_in_r²SCAN": {"C_Q_MHz": -18.9, "η": 0.34}, "C_Q_MHz": {"r²SCAN": -20.7, "LAK": -19.9, "HSE06": -21.4}, "η": {"r²SCAN": 0.73, "LAK": 0.74, "HSE06": 0.71}}], "other_atoms_within_4_Å": {"columns": "the atom (and its neighbours), its distance from the defect in Å, C_Q in MHz in the perfect film in r²SCAN, the same here in r²SCAN, LAK and HSE06, and η here in r²SCAN", "rows": ["In 41 (5 O, was 6 O) 2.27 -171 -111 -109 -116 0.31", "O 152 (In2Ga) 2.44 3.27 5.19 4.90 5.36 0.47", "O 114 (In3) 2.63 5.43 5.01 -4.61 5.40 0.99", "O 135 (In3Ga) 2.73 2.29 3.05 -2.84 3.17 0.99", "O 101 (In3Ga) 2.78 2.35 3.15 2.94 3.31 0.57", "O 161 (In2GaZn) 2.79 -2.29 2.25 2.08 2.44 0.93", "In 26 (5 O, was 6 O) 2.83 236 154 152 161 0.61", "O 90 (In2Ga) 2.93 4.95 5.32 5.00 5.52 0.55", "O 150 (In4) 3.29 -2.06 -2.17 -2.04 -2.23 0.54", "O 109 (In2Zn2) 3.40 2.04 2.51 2.42 2.57 0.04", "O 123 (In2Ga) 3.66 4.88 4.81 4.52 5.03 0.47", "In 34 (6 O) 3.77 208 271 268 282 0.17"]}, "run_times": ["r²SCAN ground state, with core levels and field gradients, in VASP, 2 runs (173 to 174 atoms): 635 to 749 s each on 16 vCPUs (AMD EPYC).", "LAK ground state, with core levels and field gradients, in VASP (173 atoms): 1,085 s on 16 vCPUs (Intel Xeon).", "HSE06 ground state, with core levels and field gradients, in VASP (173 atoms): 3,272 s on 16 vCPUs (Intel Xeon)."]}